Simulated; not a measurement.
{"formula": "K4Ce3S8", "space_group": "R-3m", "property": "band gap", "method": {"name": "HSE06, without phonons or spin–orbit coupling, but for the values that name the coupling", "program": "dft", "known_error": "In our three tests on gaps that end in an empty f level, HSE06 without spin–orbit coupling lay 0 to 1.1 eV above the measured optical gap."}, "notes": ["HSE06's band edges were sought on its k-mesh, at points where the ground state's bands lie at or near their edges, and where its own levels pointed to a narrower gap. So a place that symmetry doesn't fix is usually taken from those bands, and is only rough.", "The change that spin–orbit coupling makes to the gap is from HSE06 made self-consistent with it.", "Coordinates of k are in the reciprocal axes of the conventional cell.", "The remaining notes are on the crystal's structure and ground state.", "r²SCAN leaves the 4f electron of trivalent Ce at the Fermi level, which can make an insulator a metal. A partly filled 4f shell has several states in r²SCAN, and a calculation can end in one that is up to 0.1 eV per atom above the lowest."], "caution": "The crystal's structure or ground state is in some doubt; see the notes after the results.", "values": {"band_gap_eV": 2.11, "gap_type": "indirect", "valence_top_at": "near k = (0.35, 0.35, 0)", "conduction_bottom_at": "zone-boundary point k = (0, 0, 1.5)", "least_direct_gap_eV": 2.19, "least_direct_gap_at": "zone-boundary point k = (0, 0.5, 1)", "band_gap_with_spin_orbit_eV": 2.0, "least_direct_gap_with_spin_orbit_eV": 2.09}, "structure": {"cell": {"a": 8.317, "c": 23.105}, "sites": [["K", "3a", 0, 0, 0], ["K", "3b", 0, 0, 0.5], ["K", "6c", 0, 0, 0.3574], ["Ce", "9d", 0.5, 0, 0.5], ["S", "6c", 0, 0, 0.2269], ["S", "18h", 0.1499, 0.8501, 0.1025]], "relaxed_in": "r²SCAN+rVV10", "starting_structure": "a calculated one from the Alexandria database"}, "ground_state": {"method": "r²SCAN+rVV10", "program": "dft", "energy_above_hull_meV_per_atom": 103, "band_gap_eV": 1.23, "magnetic_order": "none"}, "notes_on_the_results": {"notes": ["The remaining notes are on the crystal's structure and ground state.", "Its Ce comes out tetravalent, with no moment, which is doubtful in a compound without N, O, F or Cl: in our tests Ce was trivalent in all 30 such compounds that had a gap and a measured structure, though most of their formulas ask for that. So the real crystal, if it exists, may have moments on Ce, and then a narrower gap or none, whatever the method's usual error."]}, "run_times": {"this_property": ["HSE06 single point with band energies, 2 runs (15 atoms, bands at 3 k-points): 67 s (16 k-points) and 2.8 min (50 k-points) on 16 vCPUs.", "r²SCAN+SOC single point with band energies (15 atoms, 16 k-points, with a search for the band edges over many further k-points): 9 s on 16 vCPUs (Intel Xeon).", "HSE06+SOC single point with band energies (15 atoms, 16 k-points, bands at 2 k-points): 3.0 min on 32 vCPUs (Intel Xeon).", "r²SCAN single point, 2 runs (15 atoms): 11 s (25 k-points) and 19 s (108 k-points) on 4 vCPUs (Intel Xeon).", "r²SCAN single point with band energies (15 atoms, 25 k-points, bands at 37 k-points): 15 s on 16 vCPUs (Intel Xeon).", "r²SCAN single point with band energies, 2 runs (15 atoms, 25 k-points): 17 s (bands at 25 k-points) and 20 s (bands at 29 k-points) on 4 vCPUs (Intel Xeon).", "Together these used 2.8 vCPU-hours."]}}